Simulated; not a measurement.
{"formula": "CoPd2Ag", "space_group": "P4/mmm", "property": "orbital make-up of the electronic states", "method": {"name": "r²SCAN, with Löwdin's projections of the states", "program": "our DFT code", "known_error": "In our tests on 61 crystals, our DFT code and VASP agreed within 0.05 eV on a centre and 1 point on a share nine times in ten, but another choice of orbitals often changes a share by 10 to 60% of itself, and typically moves a centre by 0.1 eV, or by 0.3 for an early metal's d and 0.7 for a metal's p."}, "notes": ["Our DFT code projects the states on free atoms' orbitals, made orthogonal by Löwdin's method, and our own script averages over energy, so counts and shares are approximate.", "A shell's centre is the mean energy of the middle 80% of its filled states, over all its element's atoms, and its marks are the means around their 10% and 90% points. Its count includes its share of the bonds, so a formally empty shell has one too.", "Energies are from the Fermi level, and states are counted down to −12 eV. A shell may have gaps between its marks, so its centre is a mean and needn't be a level. Weight in a distant band can pull a mark far out, and the centre too.", "Densities of states are of both spins, and are converged to about 5%, except beside narrow peaks and in dips. Those at the Fermi level are averaged over about 0.1 eV, so beside a steep edge they take in its tail.", "The rest of the states lies in shells that aren't named, such as most elements' outer s, or in no orbital, as between the atoms. Most metals' empty p shells aren't projected on, so their neighbours' counts and shares take in part of that weight.", "The remaining notes are on the crystal's structure and ground state.", "r²SCAN puts the magnetic metals Cr, Fe and Co too low in energy beside many of their compounds, so one that has been made can seem unstable, most of all where that element is among its competing phases.", "r²SCAN can give a metal moments that are too large, or that the real one lacks, and can choose the wrong order."], "caution": "The crystal's structure or ground state is in some doubt; see the notes after the results.", "values": {"filled_shells": {"Co 3d": {"electrons_per_atom": 7.5, "centre_eV": -2.99, "lower_mark_eV": -5.0, "upper_mark_eV": -0.7}, "Pd 4d": {"electrons_per_atom": 9.4, "centre_eV": -2.9, "lower_mark_eV": -5.1, "upper_mark_eV": -1.2}, "Ag 4d": {"electrons_per_atom": 9.9, "centre_eV": -4.49, "lower_mark_eV": -5.7, "upper_mark_eV": -2.6}}, "states_at_the_fermi_level_per_eV_per_atom": 0.74, "mean_states_per_eV_per_atom_in_ranges_from_the_fermi_level": {"−1.5 to 0 eV": 0.98, "−0.3 to 0 eV": 0.55, "0 to 0.3 eV": 0.94, "0 to 1.5 eV": 0.58}, "shares_at_the_fermi_level_percent": {"Co 3d": 44, "Pd 4d": 35, "Ag 4d": 2, "the rest": 18}, "states_at_the_fermi_level_per_eV_per_atom_of_its_element": {"Co 3d": 1.31, "Pd 4d": 0.52, "Ag 4d": 0.062}}, "structure": {"cell": {"a": 2.804, "c": 7.49}, "sites": [["Co", "1a", 0, 0, 0], ["Pd", "2h", 0.5, 0.5, 0.2233], ["Ag", "1b", 0, 0, 0.5]], "relaxed_in": "r²SCAN", "starting_structure": "a calculated one from the Alexandria database"}, "ground_state": {"method": "r²SCAN", "program": "our DFT code", "energy_above_hull_meV_per_atom": 36, "magnetic_order": "antiferromagnetic", "kind_of_order_is_decided_in_this_method": false}, "notes_on_the_results": {"notes": ["Within 1.5 eV of the Fermi level the density of states, per eV and atom and averaged over about 0.1 eV, is highest (1.86) at −1.30 eV. Within 1.5 eV of the Fermi level it is lowest (0.38) at +1.30 eV.", "The remaining notes are on the crystal's structure and ground state.", "The magnetic order is undecided, since the lowest states are too close to rank with confidence."]}, "run_times": {"this_property": ["Our DFT code, r²SCAN single point with density of states (8 atoms, 507 k-points, 2,645-point k-mesh for the density of states, spin-polarised): 73 s on 16 vCPUs (AMD EPYC)."]}}